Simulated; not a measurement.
{"formula": "YFe3Al9", "space_group": "C2/m", "property": "orbital make-up of the electronic states", "method": {"name": "r²SCAN, with Löwdin's projections of the states", "program": "our DFT code", "known_error": "In our tests on 61 crystals, our DFT code and VASP agreed within 0.05 eV on a centre and 1 point on a share nine times in ten, but another choice of orbitals often changes a share by 10 to 60% of itself, and typically moves a centre by 0.1 eV, or by 0.3 for an early metal's d and 0.7 for a metal's p."}, "notes": ["Our DFT code projects the states on free atoms' orbitals, made orthogonal by Löwdin's method, and our own script averages over energy, so counts and shares are approximate.", "A shell's centre is the mean energy of the middle 80% of its filled states, over all its element's atoms, and its marks are the means around their 10% and 90% points. Its count includes its share of the bonds, so a formally empty shell has one too.", "Energies are from the Fermi level, and states are counted down to −12 eV, or −17 for Y 4d and Al 3p. A shell may have gaps between its marks, so its centre is a mean and needn't be a level. Weight in a distant band can pull a mark far out, and the centre too.", "Densities of states are of both spins, and are converged to about 5%, except beside narrow peaks and in dips. Those at the Fermi level are averaged over about 0.1 eV, so beside a steep edge they take in its tail.", "The rest of the states lies in shells that aren't named, such as most elements' outer s, or in no orbital, as between the atoms. Most metals' empty p shells aren't projected on, so their neighbours' counts and shares take in part of that weight.", "The d shell of Y is wide enough to take in part of the neighbours' states, so its weight in the filled states and at the Fermi level can be too high.", "The remaining notes are on the crystal's structure and ground state.", "r²SCAN can give a metal moments that are too large, or that the real one lacks, and can choose the wrong order."], "values": {"filled_shells": {"Y 4d": {"electrons_per_atom": 2.4, "centre_eV": -2.58, "lower_mark_eV": -6.3, "upper_mark_eV": -0.5}, "Fe 3d": {"electrons_per_atom": 7.0, "centre_eV": -2.18, "lower_mark_eV": -4.1, "upper_mark_eV": -0.6}, "Al 3p": {"electrons_per_atom": 2.2, "centre_eV": -3.99, "lower_mark_eV": -8.2, "upper_mark_eV": -1.0}}, "states_at_the_fermi_level_per_eV_per_atom": 0.33, "mean_states_per_eV_per_atom_in_ranges_from_the_fermi_level": {"−1.5 to 0 eV": 0.58, "−0.3 to 0 eV": 0.43, "0 to 0.3 eV": 0.31, "0 to 1.5 eV": 0.43}, "shares_at_the_fermi_level_percent": {"Fe 3d": 47, "Al 3p": 30, "Y 4d": 10, "the rest": 13}, "states_at_the_fermi_level_per_eV_per_atom_of_its_element": {"Y 4d": 0.41, "Fe 3d": 0.66, "Al 3p": 0.14}}, "structure": {"cell": {"a": 5.028, "b": 12.497, "c": 6.682, "beta": 111.28}, "sites": [["Y", "2a", 0, 0, 0], ["Fe", "2d", 0, 0.5, 0.5], ["Fe", "4e", 0.25, 0.25, 0], ["Al", "2c", 0, 0, 0.5], ["Al", "8j", 0.0968, 0.3879, 0.2147], ["Al", "8j", 0.1771, 0.1769, 0.3386]], "relaxed_in": "r²SCAN", "starting_structure": "a calculated one from the Materials Project"}, "ground_state": {"method": "r²SCAN", "program": "our DFT code", "energy_above_hull_meV_per_atom": 0, "magnetic_order": "ferromagnetic"}, "notes_on_the_results": {"notes": ["Within 1.5 eV of the Fermi level the density of states, per eV and atom and averaged over about 0.1 eV, is highest (0.77) at −1.25 eV. Within 1.5 eV of the Fermi level it is lowest (0.31) at +0.10 eV."]}, "run_times": {"this_property": ["Our DFT code, r²SCAN single point with density of states (13 atoms, 384 k-points, 2,475-point k-mesh for the density of states, spin-polarised): 1.7 min on 16 vCPUs (AMD EPYC)."]}}